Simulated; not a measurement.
{"material": "amorphous Zr₄₁Hf₃₇La₂₂ oxide", "nominal_atomic_percent": {"Hf": 12.8, "La": 7.61, "O": 65.4, "Zr": 14.19}, "how_its_cells_were_made": "The learned potential PET-MAD-S 1.6 cooled 6 melts of about 101 atoms (starting temperature 4200 to 4500 K) at 93 to 300 K/ps, with its pressure corrected to DFT's, to 45% of their starting temperature, and then to 300 K in a few ps. VASP, in r²SCAN+rVV10 without spin, then relaxed each glass's atoms and volume at 0 K. Springs kept the hot anions from pairing. So fast a quench leaves more disorder than a real glass has, and the composition may really crystallise or unmix.", "cell": "Number 4 of 6. One cell's values scatter about the glass's.", "atoms_in_the_cell": {"Hf": 13, "La": 8, "O": 68, "Zr": 15}, "structure": {"method": "A learned potential's quench, last relaxed in r²SCAN+rVV10 by our DFT code.", "cubic_cell_side_angstrom": 11.244, "positions_angstrom": {"Hf": [[3.03, 5.78, 9.48], [0.15, 5.9, 10.36], [9.91, 2.92, 10.46], [4.38, 0.84, 9.95], [1.43, 2.74, 8.51], [5.91, 9.9, 7.57], [5.2, 8.32, 2.64], [1.84, 6.11, 3.46], [5.03, 4.6, 3.4], [9.6, 8.64, 10.74], [11.14, 0.18, 0.09], [3.76, 7.21, 5.81], [6.7, 2.41, 8.01]], "La": [[7.33, 5.89, 0.87], [9.16, 0.07, 8.31], [3.0, 11.09, 2.45], [6.87, 1.92, 0.8], [6.92, 10.77, 4.46], [10.12, 8.37, 2.99], [2.36, 3.43, 0.94], [1.43, 9.16, 8.5]], "O": [[2.33, 2.44, 6.55], [3.95, 3.27, 4.61], [9.69, 5.69, 2.87], [3.0, 8.23, 10.03], [10.88, 10.34, 9.7], [5.93, 6.38, 2.99], [1.82, 10.62, 6.86], [7.31, 5.5, 9.71], [6.01, 3.73, 1.93], [5.14, 5.56, 5.34], [0.27, 6.58, 4.7], [5.97, 8.36, 8.94], [0.0, 1.37, 4.82], [2.27, 4.52, 7.71], [6.74, 0.3, 8.4], [11.18, 4.31, 0.41], [0.14, 4.12, 5.78], [10.83, 4.32, 9.06], [7.7, 5.2, 4.55], [9.54, 2.97, 3.9], [5.82, 2.23, 9.88], [0.22, 8.0, 10.71], [8.94, 7.47, 5.05], [1.53, 10.32, 0.58], [9.68, 10.52, 4.21], [7.65, 6.65, 7.25], [0.97, 7.36, 2.17], [10.66, 9.58, 6.76], [6.14, 7.99, 0.86], [1.01, 9.81, 3.59], [3.39, 5.08, 2.46], [5.33, 10.59, 10.89], [10.7, 1.71, 1.59], [4.12, 10.49, 8.4], [2.01, 6.12, 0.03], [7.83, 0.95, 2.72], [8.94, 4.25, 6.58], [2.59, 5.46, 5.33], [0.52, 1.97, 10.34], [4.06, 6.16, 7.67], [9.18, 1.06, 10.6], [4.83, 6.27, 10.23], [5.47, 8.11, 6.24], [6.94, 8.56, 3.76], [8.77, 8.96, 8.93], [1.21, 6.55, 8.74], [3.7, 8.77, 1.3], [10.26, 6.43, 7.1], [0.94, 4.25, 3.1], [3.76, 1.44, 0.48], [2.74, 1.29, 8.8], [7.74, 9.7, 6.55], [2.13, 1.95, 2.68], [5.93, 4.31, 7.66], [8.44, 3.18, 9.01], [5.11, 10.31, 3.03], [4.88, 2.15, 7.1], [9.95, 10.06, 1.05], [2.62, 3.86, 9.96], [8.2, 1.64, 6.59], [9.58, 6.56, 9.9], [10.93, 1.81, 7.69], [3.53, 7.58, 3.83], [2.53, 0.6, 4.79], [8.7, 3.61, 0.76], [2.03, 7.77, 6.58], [8.9, 7.6, 1.04], [5.11, 10.88, 5.98]], "Zr": [[5.98, 6.31, 8.47], [1.85, 2.63, 4.51], [6.88, 6.9, 4.99], [9.65, 5.49, 5.01], [9.14, 8.29, 7.0], [9.95, 2.59, 6.12], [1.01, 5.9, 6.7], [9.73, 0.99, 3.18], [1.91, 8.23, 0.62], [8.89, 5.21, 8.39], [10.27, 3.97, 2.23], [0.59, 10.66, 5.25], [3.44, 0.59, 6.73], [4.09, 4.05, 6.58], [4.92, 8.66, 10.66]]}}, "density": {"method": "The volume that VASP's r²SCAN+rVV10 gave after the learned potential's quench.", "known_error": "It was 4% from the measured density (root mean square) in 45 oxide glasses and dense films.", "g_per_cm3": 6.88}, "thermal_conductivity": {"method": "Calculated by the harmonic theory of Allen and Feldman, in r²SCAN+rVV10 without spin, by our plane-wave PAW DFT code. That relaxed the cell's atoms again at its volume, to 0.003 eV/Å, and found its force constants by perturbation theory, at 500 eV and Γ. They were interpolated to 4×4×4 wavevectors, with the long-ranged forces of the Born charges. A mode's diffusivity sums its couplings to the others by the heat flux, and we gave that sum's delta function a Gaussian's standard deviation of 1 meV, which is four spacings of the lower half of the modes. The modes have Bose–Einstein statistics, and the structure is frozen at every temperature. Anharmonicity, the long free paths of sound waves, any electrons' heat and a film's interfaces are left out.", "known_error": "It usually reads low, and it failed its check on films. For about 55 bulk oxide glasses at room temperature, it gave a median 0.8 of the measured value, and 0.65 to 1.1 for eight in ten. About a quarter of those were measured as diffusivities, which we multiplied by our own heat capacities. For 19 oxide and nitride films the median was 0.8 too, but that range was 0.5 to 1.6, and it predicted the changes between one laboratory's films no better than assuming none. In–Zn and In–Ga–Zn oxides read 0.45 to 0.75, and no oxide of Hf or Zr could be checked. Other temperatures are nearly unchecked, and the cold values can be much lower still, as Si₃N₄'s was at 100 K.", "cautions": ["Some of these results are doubtful; see the notes after them."], "at_300_k_w_per_m_k": 0.788, "along_x_y_and_z_at_300_k_w_per_m_k": [0.794, 0.773, 0.795], "by_temperature_w_per_m_k": {"100 K": 0.396, "150 K": 0.546, "200 K": 0.655, "250 K": 0.733, "300 K": 0.788, "400 K": 0.855, "500 K": 0.892, "600 K": 0.914}, "notes_on_the_results": {"cautions": ["In this cell, some interpolated modes away from Γ are imaginary, and are left out."]}}, "dielectric_response": {"method": "Perturbation theory in r²SCAN+rVV10 by our DFT code, on a shifted 2×2×2 mesh, with the ions' part from the harmonic modes at Γ. One soft mode can dominate that part in a cell.", "known_error": "These weren't themselves checked against measurements. In 356 oxide cells both constants were a median 2% above those of a method in VASP, whose static constant erred by about 25% against measured oxides. That one was 1.6 to 1.8 times too high for five of nine films with much La or Zr, and only 0.4 to 0.6 of the four highest measured constants, those of Nb₂O₅, SrTa₂O₆, LaLuO₃ and a bismuth borate.", "electronic_dielectric_constant": 4.33, "static_dielectric_constant": 21.8, "mean_born_charges_e": {"Hf": 4.82, "La": 4.34, "O": -2.53, "Zr": 4.96}}, "notes_on_the_results": {"remarks": ["1 of the 6 melts showed Bragg peaks at first, and ended amorphous only when cooled again, faster."]}, "run_times": ["r²SCAN+rVV10 relaxation, perturbation theory with a field and Allen–Feldman sums in our DFT code (104 atoms): 882 s on 16 vCPUs (AMD EPYC)."]}